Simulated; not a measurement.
{"material": "amorphous SiO₂/largely crystalline HfO₂ with an oxide layer of 50% P and 50% Y", "family": "dipole layers between amorphous silica and largely crystalline hafnia", "design": {"dopant": "P", "codopant": "Y", "share": 50}, "added_cations_1e14_per_cm2": {"P": 3.63, "Y": 3.63}, "method": "Learned potentials made this structure. NEP89 quenched the two films, and PET-MAD relaxed them, and then, with every mass set to 25 u, melted the middle of the stack at 5000 K, held it at 3200 K for 4.5 ps, cooled it to 1400 K in 9 ps and then to 100 K, and relaxed it. r²SCAN at 500 eV (PAW, Γ point, dipole correction) then relaxed it for up to 12 steps, towards 0.12 eV/Å. Atoms tagged 0 stayed where the potentials put them, and those tagged 2 moved as one body. A threshold shift is the vacuum step of a blank, which is the same stack with a layer of HfO₂, less this stack's. In trials with P alone, no chain of bonds joined the silica to the hafnia in 3 of 16 cells. The shift of such a cell is that of two separate faces with the oxide between them, and not of a bonded gate stack.", "check_against_measurements": "This method missed its check: for six elements, differences between mean shifts were 0.32 V off, where 0.25 was allowed and predicting no change gives 0.44. That supports a large change's direction, and not its size. The other quantities are unchecked. No measured shift was compared for P. Measured with Y alone, in other stacks: −0.14 V for 0.1 nm of its oxide, and −0.22 V for 0.7 nm (Zheng et al., IEEE Transactions on Electron Devices, 2022).", "limits": "There is no silicon channel, gate metal or fixed charge, and the layer was put at the interface by hand. The potentials have no explicit long-range electrostatics. PET-MAD's energies favour large dipoles more than r²SCAN's do, so it probably exaggerates differences between layers. The slab's free faces can set its gap.", "note": "This is one small glass. Its step scatters by about 0.8 V from glass to glass, so only the mean of many is a prediction. A state's shares are as the DFT code divides it among the atoms, and another division would give other shares.", "caution": "Some of these results are doubtful; see the notes after them.", "zero_of_the_shifts": "The blank only adds HfO₂ to HfO₂, which should shift nothing, yet its vacuum step lies 0.26 ± 0.05 V from that of the stack with no layer, for an unknown cause. So the zero of these shifts is unsure by about that much, and those from the blank were mostly more negative than the measured ones.", "threshold_shift_of_all_cells_V": {"mean": -0.352, "standard_error": 0.103, "cells": 126, "mean_from_the_stack_with_no_layer": -0.091}, "r2SCAN": {"vacuum_step_hafnia_less_silica_eV": 0.621, "slab_gap_eV": 3.65, "highest_filled_state_shares": {"O": 0.96, "Si": 0.0, "Hf": 0.04, "P": 0.0, "Y": 0.0}, "lowest_empty_state_shares": {"O": 0.71, "Si": 0.27, "Hf": 0.0, "P": 0.0, "Y": 0.01}, "threshold_shift_V": -2.45, "largest_force_left_eV_per_angstrom": 0.294, "dopants": {"P": {"effective_coordination_number": 3.95, "oxygen_bond_angstrom": 1.542, "share_of_its_oxygens_on_Si": 0.06, "share_of_its_oxygens_on_Hf": 0.62}, "Y": {"effective_coordination_number": 5.47, "oxygen_bond_angstrom": 2.279, "share_of_its_oxygens_on_Si": 0.53, "share_of_its_oxygens_on_Hf": 0.21}}, "Si_O_Si_bridges": 42, "oxygens_on_one_Si": 11, "O_O_bonds": 0}, "structure_from_the_learned_potentials": {"cell_angstrom": [10.5, 10.5, 30.0], "elements": "O O Si O O Si O O O O Si Si O Si O O Si Si Si O Si O O O Si Si O O O O Si Si O O O O Si O O O O O Si O Si Si O Si O O O O Si O O O O O O O O Si O Si Si Si O O Si O O O O O Hf O O O O O O Hf Hf Hf Hf O Hf Hf O O O O O O O Hf O Hf O O O O O O Hf O Hf Hf O O Hf O Hf O O O O O Hf Hf Hf O O Hf O O O Hf O O O Hf Hf O O Hf O O O O Hf Hf O O O P O Y O P Y O O P P Y O O Y O O O O O O O O O", "tags": "100111001101111001110010100101000110100000010100001100010110011111110101211221212111122111112222212112211222112221221111111122221112212212112222111111111111111111111111", "positions_angstrom": [[1.961, 3.738, 12.383], [4.109, 6.675, 7.622], [1.584, 4.051, 8.145], [8.419, 6.479, 13.404], [6.984, 5.489, 11.421], [1.842, 2.958, 10.993], [2.352, 7.379, 5.868], [8.678, 5.124, 7.762], [3.394, 2.123, 10.564], [8.326, 3.85, 9.751], [1.629, 8.667, 6.589], [6.876, 6.397, 12.797], [0.581, 7.281, 13.256], [1.468, 9.011, 9.741], [9.476, 2.295, 13.571], [1.655, 8.47, 8.215], [7.398, 9.168, 8.678], [2.024, 7.537, 12.513], [9.237, 9.636, 10.951], [2.937, 6.204, 12.619], [3.836, 0.393, 6.446], [2.869, 3.189, 7.677], [1.806, 7.959, 10.939], [0.127, 3.354, 7.98], [3.18, 4.636, 12.992], [7.943, 5.652, 6.398], [7.91, 9.407, 5.578], [9.18, 8.401, 11.945], [6.96, 10.434, 7.758], [10.439, 9.534, 9.912], [5.672, 6.67, 8.041], [6.789, 10.482, 6.137], [5.194, 10.15, 5.896], [2.365, 10.334, 9.928], [2.842, 8.566, 13.453], [5.534, 3.272, 6.803], [9.493, 7.681, 13.364], [0.074, 8.82, 6.101], [6.182, 8.06, 8.737], [6.534, 6.389, 6.71], [7.602, 4.289, 5.525], [2.514, 9.981, 6.195], [3.943, 3.288, 6.447], [5.01, 10.462, 10.397], [9.007, 8.393, 6.304], [8.505, 1.976, 14.85], [3.984, 0.674, 8.052], [2.973, 6.073, 6.616], [8.116, 2.613, 7.428], [3.692, 1.853, 5.693], [0.614, 1.955, 11.281], [1.706, 4.024, 9.784], [9.042, 3.619, 8.276], [3.614, 4.779, 5.793], [7.008, 1.477, 5.492], [5.857, 5.827, 13.919], [8.846, 6.849, 5.751], [4.387, 4.192, 11.989], [7.765, 3.266, 15.503], [8.65, 8.45, 7.902], [5.913, 5.393, 9.009], [3.762, 0.569, 9.661], [9.067, 0.499, 11.799], [10.322, 1.282, 12.6], [4.862, 2.783, 11.405], [6.836, 4.542, 10.106], [6.28, 7.949, 12.612], [5.951, 3.176, 10.286], [7.038, 2.917, 6.262], [7.783, 9.626, 10.178], [1.665, 5.462, 7.367], [5.328, 1.704, 12.426], [0.517, 6.011, 24.501], [7.146, 3.463, 18.433], [3.429, 4.534, 19.793], [8.157, 7.752, 22.492], [5.437, 0.757, 22.688], [0.738, 0.26, 13.382], [8.201, 2.5, 24.447], [4.259, 6.041, 20.836], [0.511, 2.511, 24.506], [7.988, 0.533, 20.334], [2.809, 7.549, 20.406], [0.34, 4.47, 20.557], [5.384, 9.384, 18.96], [0.51, 9.514, 24.508], [6.909, 4.251, 24.074], [8.01, 7.588, 20.244], [9.393, 9.493, 20.812], [1.223, 8.384, 19.696], [6.445, 7.511, 18.451], [10.148, 3.368, 16.654], [8.157, 4.249, 22.489], [8.201, 9.497, 24.453], [5.436, 4.256, 22.684], [1.659, 7.762, 24.078], [0.186, 0.759, 22.69], [5.478, 2.355, 19.071], [2.907, 7.768, 22.492], [9.526, 5.991, 20.872], [2.739, 0.022, 16.254], [8.157, 0.748, 22.494], [5.436, 7.76, 22.686], [9.568, 2.8, 20.972], [8.625, 9.494, 16.391], [0.184, 7.761, 22.692], [4.321, 2.507, 22.973], [6.908, 7.752, 24.077], [6.903, 2.337, 20.661], [4.47, 3.897, 18.136], [1.657, 0.761, 24.082], [8.206, 5.996, 24.447], [9.572, 2.506, 22.976], [9.534, 1.056, 18.992], [5.76, 2.505, 24.501], [2.952, 9.513, 24.452], [6.484, 0.575, 18.922], [8.599, 8.972, 18.431], [7.895, 4.078, 20.376], [0.007, 9.658, 18.92], [8.46, 4.282, 17.17], [0.068, 9.421, 16.918], [4.128, 9.131, 20.436], [0.417, 2.424, 18.158], [2.908, 4.26, 22.488], [2.958, 6.012, 24.442], [2.955, 2.515, 24.45], [9.574, 6.006, 22.975], [3.13, 6.518, 18.435], [7.248, 7.846, 16.094], [6.823, 9.201, 20.494], [9.57, 9.508, 22.979], [6.906, 0.752, 24.079], [7.058, 5.864, 20.37], [5.764, 6.005, 24.498], [4.324, 6.008, 22.97], [6.663, 5.496, 16.718], [0.186, 4.256, 22.69], [9.567, 4.148, 18.962], [1.793, 5.758, 20.507], [1.662, 4.259, 24.076], [4.32, 9.509, 22.977], [5.759, 9.505, 24.505], [2.907, 0.766, 22.495], [2.264, 2.322, 17.101], [7.179, 6.848, 17.246], [4.306, 2.898, 20.596], [1.291, 9.399, 15.048], [3.416, 4.348, 14.513], [3.398, 7.286, 17.118], [5.036, 4.194, 15.834], [8.57, 6.368, 17.761], [1.571, 0.546, 18.492], [2.733, 0.912, 17.467], [5.997, 0.616, 15.195], [4.781, 7.752, 14.345], [9.137, 0.888, 15.857], [5.296, 10.05, 14.297], [6.254, 10.305, 12.148], [4.078, 0.842, 18.263], [4.171, 8.572, 17.526], [4.342, 6.475, 16.196], [9.428, 8.683, 14.631], [6.648, 10.383, 16.37], [2.197, 7.666, 16.283], [7.211, 1.036, 14.205], [5.232, 1.846, 15.611], [1.642, 3.411, 19.439]]}, "structure_after_r2SCAN": {"cell_angstrom": [10.5, 10.5, 30.0], "elements": "O O Si O O Si O O O O Si Si O Si O O Si Si Si O Si O O O Si Si O O O O Si Si O O O O Si O O O O O Si O Si Si O Si O O O O Si O O O O O O O O Si O Si Si Si O O Si O O O O O Hf O O O O O O Hf Hf Hf Hf O Hf Hf O O O O O O O Hf O Hf O O O O O O Hf O Hf Hf O O Hf O Hf O O O O O Hf Hf Hf O O Hf O O O Hf O O O Hf Hf O O Hf O O O O Hf Hf O O O P O Y O P Y O O P P Y O O Y O O O O O O O O O", "tags": "100111001101111001110010100101000110100000010100001100010110011111110101211221212111122111112222212112211222112221221111111122221112212212112222111111111111111111111111", "positions_angstrom": [[2.096, 3.46, 12.387], [4.109, 6.675, 7.622], [1.584, 4.051, 8.145], [8.617, 6.46, 13.291], [7.104, 5.517, 11.337], [1.914, 2.878, 10.919], [2.352, 7.379, 5.868], [8.678, 5.124, 7.762], [3.478, 2.101, 10.465], [8.367, 3.841, 9.747], [1.629, 8.667, 6.589], [7.064, 6.441, 12.694], [0.742, 7.407, 13.28], [1.502, 9.05, 9.715], [9.656, 2.316, 13.361], [1.655, 8.47, 8.215], [7.398, 9.168, 8.678], [2.124, 7.451, 12.382], [9.33, 9.599, 10.856], [2.676, 5.975, 12.241], [3.836, 0.393, 6.446], [2.869, 3.189, 7.677], [1.778, 7.966, 10.868], [0.127, 3.354, 7.98], [3.181, 4.587, 12.871], [7.943, 5.652, 6.398], [7.91, 9.407, 5.578], [9.408, 8.264, 11.698], [6.96, 10.434, 7.758], [10.502, 9.666, 9.786], [5.672, 6.67, 8.041], [6.789, 10.482, 6.137], [5.194, 10.15, 5.896], [2.472, 10.301, 9.951], [3.134, 8.36, 13.245], [5.534, 3.272, 6.803], [9.634, 7.714, 13.211], [0.074, 8.82, 6.101], [6.182, 8.06, 8.737], [6.534, 6.389, 6.71], [7.602, 4.289, 5.525], [2.514, 9.981, 6.195], [3.943, 3.288, 6.447], [5.14, 10.456, 10.317], [9.007, 8.393, 6.304], [8.648, 2.083, 14.624], [3.984, 0.674, 8.052], [2.973, 6.073, 6.616], [8.116, 2.613, 7.428], [3.692, 1.853, 5.693], [0.66, 1.888, 11.072], [1.753, 4.016, 9.779], [9.042, 3.619, 8.276], [3.614, 4.779, 5.793], [7.008, 1.477, 5.492], [6.007, 5.888, 13.777], [8.846, 6.849, 5.751], [4.432, 4.208, 11.885], [7.932, 3.429, 15.148], [8.65, 8.45, 7.902], [5.913, 5.393, 9.009], [3.848, 0.546, 9.656], [9.147, 0.408, 11.776], [10.453, 1.239, 12.443], [4.914, 2.8, 11.322], [6.878, 4.546, 10.07], [6.554, 8.014, 12.502], [6.006, 3.172, 10.203], [7.038, 2.917, 6.262], [7.848, 9.62, 10.147], [1.665, 5.462, 7.367], [5.385, 1.723, 12.334], [0.978, 6.229, 24.05], [7.529, 3.596, 18.028], [3.777, 4.684, 19.548], [8.618, 7.97, 22.042], [5.898, 0.974, 22.237], [0.937, 0.244, 13.164], [8.662, 2.718, 23.996], [4.702, 6.283, 20.335], [0.972, 2.729, 24.056], [8.353, 0.72, 19.942], [3.244, 7.758, 19.956], [0.724, 4.774, 20.092], [5.719, 9.562, 18.678], [0.971, 9.731, 24.057], [7.37, 4.469, 23.623], [8.392, 7.776, 19.874], [9.8, 9.699, 20.388], [1.609, 8.524, 19.241], [6.762, 7.711, 18.044], [10.374, 3.386, 16.234], [8.618, 4.467, 22.038], [8.662, 9.715, 24.002], [5.897, 4.474, 22.233], [2.12, 7.98, 23.628], [0.648, 0.977, 22.24], [5.848, 2.517, 18.722], [3.368, 7.986, 22.041], [9.91, 6.269, 20.405], [3.08, 0.03, 15.997], [8.618, 0.966, 22.044], [5.897, 7.978, 22.235], [10.029, 3.06, 20.492], [8.81, 9.604, 16.114], [0.645, 7.979, 22.241], [4.782, 2.725, 22.523], [7.368, 7.97, 23.626], [7.314, 2.536, 20.271], [4.797, 4.022, 17.84], [2.118, 0.979, 23.631], [8.667, 6.214, 23.997], [10.033, 2.724, 22.525], [9.866, 1.221, 18.589], [6.221, 2.723, 24.05], [3.414, 9.731, 24.001], [6.833, 0.744, 18.567], [8.94, 9.062, 18.11], [8.308, 4.258, 19.945], [0.363, 9.807, 18.555], [8.77, 4.47, 16.742], [0.297, 9.6, 16.531], [4.544, 9.409, 20.223], [0.726, 2.612, 17.797], [3.369, 4.477, 22.037], [3.419, 6.229, 23.992], [3.416, 2.732, 23.999], [10.035, 6.223, 22.524], [3.112, 6.29, 18.082], [7.242, 7.968, 15.64], [7.197, 9.394, 20.122], [10.031, 9.726, 22.528], [7.367, 0.969, 23.628], [7.467, 6.033, 19.874], [6.225, 6.223, 24.047], [4.786, 6.226, 22.519], [6.85, 5.596, 16.469], [0.647, 4.474, 22.239], [9.938, 4.435, 18.474], [2.194, 6.0, 20.366], [2.123, 4.477, 23.626], [4.781, 9.727, 22.526], [6.22, 9.722, 24.054], [3.368, 0.983, 22.044], [2.581, 2.403, 16.693], [7.373, 6.989, 16.814], [4.709, 3.018, 20.265], [1.578, 9.42, 14.81], [3.499, 4.547, 14.392], [3.508, 7.26, 16.966], [5.218, 4.318, 15.609], [8.867, 6.617, 17.047], [1.891, 0.713, 18.172], [3.055, 1.019, 17.143], [6.142, 0.717, 15.004], [5.11, 7.879, 14.282], [9.202, 1.006, 15.674], [5.413, 10.168, 14.106], [6.427, 10.381, 12.052], [4.399, 0.967, 17.935], [4.141, 8.451, 17.785], [4.593, 6.648, 16.057], [9.446, 8.84, 14.331], [6.75, 10.427, 16.161], [2.397, 7.738, 16.074], [7.35, 1.114, 14.004], [5.414, 1.963, 15.416], [2.0, 3.674, 19.007]]}, "notes_on_the_results": {"known_limit": "The melt's height was fixed by an assumed volume for each oxide, mostly near its crystal's, so the added thickness largely repeats that input, and says little about which volumes suit a glass. Also, the blank's own HfO₂ opens about two Si–O–Si bridges a cell, and leaves about four more oxygens on one Si, so a gain in bridges against the blank needn't mean that a layer makes any. "}, "run_times": ["melt and quench of 2 cells with the learned potential PET-MAD, 64 runs (168 atoms): 2,067 to 4,628 s each on 4 vCPUs (AMD EPYC, Intel Xeon).", "r²SCAN relaxation, 128 runs (168 atoms): 126 to 1,154 s each on 16 vCPUs (AMD EPYC, Intel Xeon).", "HSE06 single point, 4 runs (168 atoms): 426 to 1,003 s each on 16 vCPUs (AMD EPYC, Intel Xeon)."]}